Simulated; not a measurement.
{"formula": "Ba3Mn2IrO9", "space_group": "R-3m", "property": "relaxed structure and formation energy", "method": {"name": "r²SCAN", "program": "Our DFT code, and our DFT code for spin–orbit coupling, in r²SCAN's locally collinear form", "known_error": "On oxides and halides in our tests, it missed measured formation enthalpies by 0.07 eV per atom and volumes by 1% on average. Its competing phases and elements may have used any of our builds. Put on one zero, their energies agreed within 0.13 meV per atom in nine of ten, but about one magnetic run in fifty ended in another state."}, "notes": ["A learned potential took the relaxation's first steps, and DFT finished it. No distortion of lower symmetry was looked for, except any that an order of spins or orbitals brings, so the crystal may be unstable against one.", "The values with spin–orbit coupling rest on a further run, with no atom moved and the spins started along c. All the others leave it out. In our tests on six compounds, our DFT code and VASP differed by 0.01 eV per atom on average in the coupling's effect on the formation energy.", "The hull is built from a list of measured and predicted phases of these elements, in the same method. Most of those were relaxed by a learned potential and then loosely by DFT, which in a few left the potential's cell as it was.", "In our tests the cohesive energies of 22 transition metals missed by 0.4 eV per atom on average, and a compound carries its elements' errors in proportion.", "A label such as Ba1 counts that element's sites, in the structure's order.", "Our list of phases has no other structure of this formula, so none was compared.", "The relaxed crystal is itself among the listed phases, one from the Materials Project.", "Its gap is called direct or indirect in the zone of the magnetic cell, which is twice as large as the crystal's primitive cell and folds its bands.", "Its two gaps alone don't show whether spin–orbit coupling has inverted the bands.", "The magnetic orders were compared without spin–orbit coupling, which is strong on Ir, and can change which is lowest.", "r²SCAN can choose the wrong magnetic order, or give one to a crystal that really has none."], "caution": "Some of these results are doubtful; see the notes after them.", "structure": {"cell": {"a": 5.662, "c": 21.555}, "sites": [["Ba", "3a", 0, 0, 0], ["Ba", "6c", 0, 0, 0.2222], ["Mn", "6c", 0, 0, 0.3796], ["Ir", "3b", 0, 0, 0.5], ["O", "9e", 0.5, 0, 0], ["O", "18h", 0.1506, 0.8494, 0.5624]], "relaxed_in": "r²SCAN", "before_relaxation": {"source": "a calculated one from the Materials Project", "space_group": "R-3m", "cell": {"a": 5.842, "c": 22.035}, "sites": [["Ba", "3a", 0, 0, 0], ["Ba", "6c", 0, 0, 0.2202], ["Mn", "6c", 0, 0, 0.3779], ["Ir", "3b", 0, 0, 0.5], ["O", "9e", 0.5, 0, 0], ["O", "18h", 0.1531, 0.8469, 0.5557]]}}, "values": {"formation_energy_eV_per_atom": -2.327, "energy_above_hull_meV_per_atom": 29, "cohesive_energy_eV_per_atom": 5.34, "band_gap_eV": 0.11, "gap_is_direct": false, "least_direct_gap_eV": 0.23, "density_g_per_cm3": 7.14, "volume_Å3_per_atom": 13.3, "magnetic_order": "antiferromagnetic", "kind_of_order_is_decided_in_this_method": true, "net_moment_μB_per_formula_unit": 0.0, "formation_energy_with_spin_orbit_eV_per_atom": -2.339, "band_gap_with_spin_orbit_eV": 0.35, "dimensions_of_bonding": 3, "is_polar": false, "nearest_neighbours_Å": {"Mn–O": 1.92, "Ir–O": 2.0, "Ba–O": 2.83}, "neighbours": {"Ba1": "12 O (6 at 2.83 and 6 at 2.87 Å) [BaO₁₂ cuboctahedron]", "Ba2": "12 O (6 at 2.84, 3 at 2.90 and 3 at 3.11 Å) [BaO₁₂ anticuboctahedron]", "Mn": "6 O (3 at 1.92 and 3 at 1.93 Å) [MnO₆ octahedron, angles 83 to 95°]", "Ir": "6 O at 2.00 Å [IrO₆ octahedron, angles 80 to 100°]", "O1": "2 Mn at 1.92 Å (180° apart) and 4 Ba (2 at 2.83 and 2 at 2.90 Å)", "O2": "1 Mn at 1.93 Å, 1 Ir at 2.00 Å (Mn–O–Ir 83°) and 4 Ba (2 at 2.84, 1 at 2.87 and 1 at 3.11 Å)"}, "shortest_distances_of_other_pairs_Å": {"Mn–Ir": 2.59, "Ba–Mn": 3.39, "Ba–Ir": 3.48, "Mn–Mn": 3.83}, "lowest_mixture_of_other_formulas": [{"formula": "BaMnO3", "space_group": "P6_3mc", "share_of_atoms": 0.667, "formation_energy_eV_per_atom": -2.62, "structure_is_from": "the Materials Project"}, {"formula": "BaIrO3", "space_group": "Pnma", "share_of_atoms": 0.333, "formation_energy_eV_per_atom": -1.826, "structure_is_from": "our own calculations"}], "energy_above_that_mixture_meV_per_atom": 29}, "notes_on_the_results": {"notes": ["Through its 12 O, Ba1 shares faces with 8 Ba and 6 Mn, and corners with 6 Ba and 6 Ir. Through its 12 O, Ba2 shares faces with 7 Ba, 4 Mn and 3 Ir, and corners with 9 Ba and 3 Mn. Through its 6 O, Mn shares faces with 7 Ba and 1 Ir, and corners with 3 Ba and 3 Mn (Mn–O–Mn 180°). Through its 6 O, Ir shares faces with 6 Ba and 2 Mn, and corners with 6 Ba.", "The formation energy is relative to bcc Ba, antiferromagnetic δ-Mn (lower in r²SCAN than its usual form), fcc Ir and O₂ molecules.", "The BaIrO₃ in the mixture lies 11 meV per atom below a measured form, which is in space group C2/m (COD 4124001).", "Without a U, the gap in r²SCAN of a compound with moments on an open d shell can be several times too narrow.", "The two runs' gaps are 0.35 eV with the coupling and 0.13 eV without it. The gap with the coupling is given as it stands, so its difference from the ground state's own gap includes the change of PAW data.", "With spin–orbit coupling, Ir's spin density can point many ways within each atom, and r²SCAN has no unique form for that. The run with it takes the locally collinear form, which follows the spin's direction at each point. The gap and Ir's spin can depend strongly on that choice, and on the code. The projected form, which is our DFT code's default and takes only the spin along one axis, tends to give narrower gaps, and the multicollinear form wider ones. None is known to be the most accurate. We haven't tested this form's energies or densities of states against another code."]}, "run_times": {"relaxation_and_ground_state": ["The learned potential PET-OMat, first guess at the structure, which DFT may not use (15 atoms): 10 s on 4 vCPUs (AMD EPYC).", "Our DFT code, r²SCAN single point, 17 runs: from 11 s (15 atoms, 108 k-points, light settings) to 58 s (15 atoms, 108 k-points, spin-polarised, light settings) on 4 vCPUs (Intel Xeon), summing to 8.1 min.", "Our DFT code, r²SCAN single point, 18 runs (spin-polarised): from 7 s (15 atoms, 108 k-points, light settings) to 2.8 min (30 atoms, 392 k-points) on 16 vCPUs, summing to 9.2 min.", "Our DFT code, r²SCAN relaxation, 7 runs (spin-polarised): from 19 s (15 atoms, 500 k-points, 5 steps) to 3.8 min (30 atoms, 108 k-points, 12 steps) on 16 vCPUs, summing to 8.6 min.", "Our DFT code, r²SCAN relaxation (30 atoms, 50 k-points, spin-polarised, 5 steps): 26 s on 4 vCPUs (Intel Xeon 6975P-C).", "Our DFT code, r²SCAN single point (30 atoms, 49 k-points, spin-polarised, light settings): 14 s on 16 vCPUs (Intel Xeon).", "Our DFT code, r²SCAN single point with band energies, 2 runs (30 atoms, 392 k-points, spin-polarised): 49 s (bands at 25 k-points) and 99 s (bands at 48 k-points) on 16 vCPUs (Intel Xeon).", "Our DFT code, r²SCAN single point with band energies (30 atoms, 49 k-points, bands at 7 k-points, spin-polarised): 33 s on 16 vCPUs (Intel Xeon).", "Our DFT code, r²SCAN+SOC single point with band energies (30 atoms, 49 k-points, bands at 7 k-points, with a search for the band edges over many further k-points): 3.2 min on 16 vCPUs (Intel Xeon).", "Together these used 7.1 vCPU-hours."]}}